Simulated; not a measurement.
{"formula": "C12H24Br8Fe3N24", "space_group": "P-3", "property": "Bader charges", "method": {"name": "r²SCAN+rVV10, with Bader's analysis of the density", "program": "our DFT code", "known_error": "In our tests on over 100 crystals, our DFT code's and VASP's mean charges of an element differed by 0.01 e in the median, and by about 0.3 e at most, in perchlorates, where our DFT code's match a calculation with all the electrons."}, "notes": ["Sites are numbered by element in the order of the structure's list, and are given only where an element's atoms differ by 0.05 e or more.", "A Bader charge is not an oxidation state: in a salt it's usually smaller, and in an alloy it also counts how the atoms share the space.", "Our own script averages the atoms' charges, and gives any maximum of the density on a bond between two like atoms of a non-metal or metalloid to those atoms.", "The remaining notes are on the crystal's structure and ground state.", "Without a U, the gap in r²SCAN+rVV10 of a compound with moments on an open d shell can be several times too narrow.", "r²SCAN+rVV10 can choose the wrong magnetic order, or give one to a crystal that really has none."], "caution": "The crystal's structure or ground state is in some doubt; see the notes after the results.", "structure": {"cell": {"a": 12.533, "c": 6.673}, "sites": [["Fe", "1a", 0, 0, 0], ["Fe", "2d", "1/3", "2/3", 0.0402], ["C", "6g", -0.0019, 0.3777, 0.4028], ["C", "6g", 0.0336, 0.8058, 0.7975], ["N", "6g", 0.0308, 0.2908, 0.321], ["N", "6g", 0.0348, 0.143, 0.1663], ["N", "6g", 0.0693, 0.8574, 0.2656], ["N", "6g", 0.1403, 0.3007, 0.3589], ["H", "6g", 0.0086, 0.3799, 0.5648], ["H", "6g", 0.0593, 0.468, 0.3384], ["H", "6g", 0.0972, 0.6534, 0.6361], ["H", "6g", 0.1256, 0.8357, 0.8498], ["Br", "2d", "1/3", "2/3", 0.3896], ["Br", "6g", 0.1548, 0.493, 0.9197]], "relaxed_in": "r²SCAN+rVV10", "starting_structure": "a measured one from the Crystallography Open Database"}, "values": {"mean_charges_e": {"Fe": 1.34, "C": 0.7, "N": -0.46, "H": 0.12, "Br": -0.54}, "charges_of_unlike_sites_e": {"C1": 0.31, "C2": 1.09, "N1": -0.88, "N2": -0.79, "N3": -0.1, "N4": -0.06, "H1": 0.09, "H2": 0.09, "H3": 0.1, "H4": 0.2}, "mean_basin_volumes_Å3": {"Fe": 11.0, "C": 8.8, "N": 11.7, "H": 5.9, "Br": 40.6}}, "ground_state": {"method": "r²SCAN+rVV10", "program": "our DFT code", "energy_above_hull_meV_per_atom": 274, "magnetic_order": "antiferromagnetic", "kind_of_order_is_decided_in_this_method": false}, "notes_on_the_results": {"notes": ["The basins leave out 2% of the cell, where the density is under 0.001 electrons per bohr³.", "The remaining notes are on the crystal's structure and ground state.", "The magnetic order is undecided, since the lowest states are too close to rank with confidence."]}, "run_times": {"this_property": ["Our DFT code, r²SCAN+rVV10 single point with Bader charges (71 atoms, 45 k-points, spin-polarised): 2.1 min on 16 vCPUs (AMD EPYC)."]}}